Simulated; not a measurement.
{"formula": "FeInCrF6", "space_group": "C2", "property": "band gap and magnetic moments under pressure", "method": {"name": "r²SCAN+U (U = 2.5 eV on Fe and 1 eV on Cr), from cells of slightly less and more volume with the shape and atoms relaxed, at 0 K", "program": "dft", "known_error": "In our tests of r²SCAN on nine mostly stiff crystals without moments, the gap's dE/d ln V was on average 1.0 eV from the measured one and its dE/dP 7 meV per GPa, though a soft crystal's error per GPa can be many times that, and those tests say nothing of a magnet's slopes."}, "notes": ["The remaining notes are on the crystal's structure and ground state.", "The crystal's structure is within 0.1 Å of space group P312.", "In our tests on five chlorides and bromides, the gap in r²SCAN with a U was up to 1.5 eV too narrow. We have tested no fluoride, whose gap may be several eV too narrow.", "r²SCAN+U can choose the wrong magnetic order, or give one to a crystal that really has none.", "With a U, an order of the d orbitals can distort a crystal far more than it really does."], "caution": "Some of these results are doubtful; see the notes after them.", "structure": {"cell": {"a": 5.353, "b": 9.336, "c": 5.893, "beta": 90.18}, "sites": [["Fe", "2a", 0, 0, 0], ["In", "2b", 0, 0.6639, 0.5], ["Cr", "2a", 0, 0.3327, 0], ["F", "4c", 0.1257, 0.1765, 0.8201], ["F", "4c", 0.1631, 0.4732, 0.8163], ["F", "4c", 0.1975, 0.8448, 0.8243]], "relaxed_in": "r²SCAN+U (U = 2.5 eV on Fe and 1 eV on Cr)", "starting_structure": "a calculated one from the Alexandria database"}, "values": {"gap_slope_with_pressure_meV_per_GPa": -5.5, "gap_slope_with_log_volume_eV": 0.19, "least_direct_gap_slope_with_log_volume_eV": null, "log_moment_slope_with_log_volume": 0.01, "hydrostatic_bulk_modulus_GPa": 35.3}, "ground_state": {"method": "r²SCAN+U", "program": "dft", "energy_above_hull_meV_per_atom": 43, "band_gap_eV": 2.39, "magnetic_order": "ferromagnetic", "kind_of_order_is_decided_in_this_method": false}, "notes_on_the_results": {"notes": ["With 2% less and more volume (steps of 0.02 in ln V), and the shape and atoms relaxed, in the same magnetic order, the pressure changes by +0.74 and −0.67 GPa, which is a bulk modulus of 35.3 GPa. Each 1% of volume changes a by 0.19%, b by 0.10% and c by 0.71%, and the angles too.", "The r²SCAN+U gap changes by −5 meV when squeezed and by +3 meV when stretched, so dE/d ln V is 0.19 eV and dE/dP is −5.5 meV per GPa.", "The least direct gap changes by −138 meV when squeezed and by +80 meV when stretched. Those make no single slope. The squeezed side alone gives a dE/d ln V of 6.89 eV and the stretched side 3.99, and neither counts as a result.", "The integral of the spin density's size, which is 0.79 μB per atom, changes by −0.02% when squeezed and by +0.02% when stretched, so d ln m/d ln V is 0.01. The net moment doesn't change.", "Its elastic constants didn't settle whether the structure is mechanically stable, and these results are for it with its symmetry kept.", "A slope of under 1 eV in the volume is within the method's error, so even its sign is unsure.", "The remaining notes are on the crystal's structure and ground state.", "The crystal's relaxation began in space group P312 with 9 atoms in the primitive cell, and didn't keep that symmetry.", "The magnetic order is undecided, since the lowest states are too close to rank with confidence.", "The gap depends on the order: in r²SCAN+U and on the same k-points, another state, with opposed spins and no net moment, has a gap that is 0.15 eV wider."]}, "run_times": {"this_property": ["r²SCAN+U relaxation in a fixed cell, 7 runs (9 atoms, 300 k-points, spin-polarised): from 20 s (1 step) to 68 s (5 steps) on 16 vCPUs (AMD EPYC), summing to 5.1 min.", "r²SCAN+U single point with band energies, 3 runs (9 atoms, 300 k-points, bands at 65 k-points, spin-polarised): 20 to 23 s each on 16 vCPUs (AMD EPYC), summing to 64 s.", "Together these used 98 vCPU-minutes."]}}